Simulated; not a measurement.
{"formula": "KVSe2", "space_group": "R-3m", "property": "magnetic ground state among collinear orders", "method": {"name": "r²SCAN", "program": "dft", "known_error": "On insulators without a U in our tests, it told rightly whether a magnet has a net moment or is an antiferromagnet in 124 of 135, missed measured ordered moments by 0.4 μB on average, and gave an order to 9 of 22 that really have none. Its competing phases and elements may have used any of our builds. Put on one zero, their energies agreed within 0.13 meV per atom in nine of ten, but about one magnetic run in fifty ended in another state."}, "notes": ["The moments are spins alone, and a site's is that within a sphere whose radius is about 0.4 of its atom's shortest bond."], "caution": "Some of these results are doubtful; see the notes after them.", "values": {"magnetic_order": "ferromagnetic", "kind_of_order_is_decided_in_this_method": false, "net_moment_μB_per_formula_unit": 2.0, "magnetisation_T": 0.24, "site_moments_μB": {"V": 1.89, "Se": -0.05}, "list_of_orders": [{"order": "parallel spins", "energy_meV_per_magnetic_atom": 0}, {"order": "spins opposed in none of the V–V pairs at 3.87 Å, none at 6.69 Å and all at 7.73 Å", "energy_meV_per_magnetic_atom": 0.1}, {"order": "spins opposed in 2/3 of the V–V pairs at 3.87 Å, 1/3 at 6.69 Å and 1/3 at 7.73 Å", "energy_meV_per_magnetic_atom": 16.3}, {"order": "spins opposed in 2/3 of the V–V pairs at 3.87 Å, 2/3 at 6.69 Å and 1/3 at 7.73 Å", "energy_meV_per_magnetic_atom": 35}]}, "structure": {"cell": {"a": 3.865, "c": 22.21}, "sites": [["K", "3a", 0, 0, 0], ["V", "3b", 0, 0, 0.5], ["Se", "6c", 0, 0, 0.2283]], "relaxed_in": "r²SCAN", "starting_structure": "a calculated one from the Alexandria database"}, "ground_state": {"method": "r²SCAN", "program": "dft", "energy_above_hull_meV_per_atom": 32}, "notes_on_the_results": {"notes": ["By their coarse meshes of k-points, the list's energies can be several meV off.", "Learned potentials relaxed some other structures of this formula and put them higher, and DFT didn't calculate them, so one may still be lower.", "The magnetic order is undecided, since the lowest states are too close to rank with confidence. One of them has opposed spins and no net moment, and the values are for another.", "This is the lowest state found from six collinear starts. The list's distances and energies, per V, are from rougher runs with fewer k-points, on the structure relaxed from parallel spins. With the full k-points, and relaxed only where that promised a gain, the best other state lies 0.1 meV per V higher. The gap depends on the order: in r²SCAN and on the same k-points, another state, with opposed spins and no net moment, has a gap that is 0.05 eV wider. The list leaves out further states, from +35 up.", "Calculated moments can open a gap as narrow as this crystal's in one that is really a metal, as r²SCAN's do in TaSe₂, though a real gap may also be wider."]}}